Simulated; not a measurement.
{"formula": "LaCoSb2", "space_group": "P4/nmm", "property": "magnetic ground state among collinear orders", "method": {"name": "r²SCAN", "program": "dft", "known_error": "On metals of V to Ni other than oxides and halides in our tests, it told rightly whether a magnet has a net moment or is an antiferromagnet in 82 of 96, made strong magnets' net moments 14% too large on average, and gave moments to 13 of 22 that have no magnetic order."}, "notes": ["The moments are spins alone, and a site's is that within a sphere whose radius is about 0.4 of its atom's shortest bond.", "A label such as Sb2 counts that element's sites, in the structure's order.", "The values with spin–orbit coupling rest on a further run, with no atom moved and the spins started along c. All the others leave it out.", "r²SCAN puts the magnetic metals Cr, Fe and Co too low in energy beside many of their compounds, so one that has been made can seem unstable, most of all where that element is among its competing phases.", "r²SCAN can give a metal moments that are too large, or that the real one lacks, and can choose the wrong order."], "caution": "Some of these results are doubtful; see the notes after them.", "values": {"magnetic_order": "antiferromagnetic", "kind_of_order_is_decided_in_this_method": true, "net_moment_μB_per_formula_unit": 0.0, "site_moments_μB": {"La": [0.04, -0.04, 0.0], "Co": [1.46, -1.46], "Sb2": [0.03, -0.03, 0.0]}, "with_spin_orbit": {"sizes_of_spin_moments_μB": {"Co": 1.46}}, "without_it_on_the_same_k_points": {"sizes_of_spin_moments_μB": {"Co": 1.46}}, "list_of_orders": [{"order": "the ground state's order (spins opposed in 1/4 of the Co–Co pairs at 3.14 Å, half at 4.43 Å and none at 10.06 Å)", "energy_meV_per_magnetic_atom": -13.4}, {"order": "parallel spins", "energy_meV_per_magnetic_atom": 0}, {"order": "spins opposed in none of the Co–Co pairs at 3.14 Å, none at 4.43 Å and all at 10.06 Å", "energy_meV_per_magnetic_atom": 1.6}, {"order": "spins opposed in half of the Co–Co pairs at 3.14 Å, all at 4.43 Å and none at 10.06 Å", "energy_meV_per_magnetic_atom": 33}, {"order": "spins opposed in all of the Co–Co pairs at 3.14 Å, none at 4.43 Å and none at 10.06 Å", "energy_meV_per_magnetic_atom": 132}]}, "structure": {"origin_choice": 2, "cell": {"a": 4.429, "c": 10.11}, "sites": [["La", "2c", 0.25, 0.25, 0.2398], ["Co", "2a", 0.75, 0.25, 0], ["Sb", "2b", 0.75, 0.25, 0.5], ["Sb", "2c", 0.25, 0.25, 0.8727]], "relaxed_in": "r²SCAN", "starting_structure": "a calculated one from the Materials Project"}, "ground_state": {"method": "r²SCAN", "program": "dft", "energy_above_hull_meV_per_atom": 85}, "notes_on_the_results": {"notes": ["By their coarse meshes of k-points, the list's energies can be several meV off.", "Spins are opposed in 1/4 of the Co–Co pairs at 3.13 Å and in half at 4.43 Å. The spins form (110) layers 3.1 Å apart, two up and two down.", "This is the lowest state found from ten collinear starts. The list's distances and energies, per Co, are from rougher runs with fewer k-points, on the structure relaxed from parallel spins. With the two compared states relaxed and with the full k-points, this state lies 23 meV per Co below parallel spins. The list leaves out further states, from +35 up.", "In its magnetic order, a distortion strains the crystal by up to 0.3% and shifts atoms by up to 0.05 Å, which is averaged out in the structure that is given."]}}